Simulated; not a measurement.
{"formula": "Ni6CuZn2", "space_group": "C2/m", "property": "Bader charges", "method": {"name": "r²SCAN, with Bader's analysis of the density", "program": "our DFT code", "known_error": "In our tests on over 100 crystals, our DFT code's and VASP's mean charges of an element differed by 0.01 e in the median, and by about 0.3 e at most, in perchlorates, where our DFT code's match a calculation with all the electrons."}, "notes": ["Sites are numbered by element in the order of the structure's list, and are given only where an element's atoms differ by 0.05 e or more.", "A Bader charge is not an oxidation state: in a salt it's usually smaller, and in an alloy it also counts how the atoms share the space.", "Our own script averages the atoms' charges, and gives any maximum of the density on a bond between two like atoms of a non-metal or metalloid to those atoms.", "Electrons between the atoms, as in an electride, count as an atom's unless the density has a maximum there.", "The remaining notes are on the crystal's structure and ground state.", "r²SCAN can give a metal moments that are too large, or that the real one lacks, and can choose the wrong order."], "caution": "The crystal's structure or ground state is in some doubt; see the notes after the results.", "values": {"mean_charges_e": {"Ni": -0.09, "Cu": -0.02, "Zn": 0.29}, "charges_of_unlike_sites_e": {"Ni1": -0.09, "Ni2": -0.12, "Ni3": -0.07}, "mean_basin_volumes_Å3": {"Ni": 11.2, "Cu": 11.1, "Zn": 10.6}}, "structure": {"cell": {"a": 7.813, "b": 3.564, "c": 7.468, "beta": 107.31}, "sites": [["Ni", "4i", 0.0029, 0, 0.3389], ["Ni", "4i", 0.3352, 0, 0.1141], ["Ni", "4i", 0.3378, 0, 0.4466], ["Cu", "2a", 0, 0, 0], ["Zn", "4i", 0.3301, 0, 0.777]], "relaxed_in": "r²SCAN", "starting_structure": "a calculated one from the Alexandria database"}, "ground_state": {"method": "r²SCAN", "program": "our DFT code", "energy_above_hull_meV_per_atom": 28, "magnetic_order": "ferromagnetic", "kind_of_order_is_decided_in_this_method": false}, "notes_on_the_results": {"notes": ["The remaining notes are on the crystal's structure and ground state.", "The magnetic order is undecided, since the lowest states are too close to rank with confidence."]}, "run_times": {"this_property": ["Our DFT code, r²SCAN single point with Bader charges (9 atoms, 1,152 k-points, spin-polarised): 97 s on 16 vCPUs (AMD EPYC)."]}}